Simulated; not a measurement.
{"formula": "Ni2Te3O8", "space_group": "C2/c", "property": "electric field gradients and quadrupole couplings", "method": {"name": "r²SCAN+U (U = 2.4 eV on Ni)", "program": "our DFT code", "known_error": "In our tests on 74 crystals, none a known magnet or with a U, 83 quadrupole couplings lay typically 10% from the measured ones, but small ones can be far off, and in four salts with nearly degenerate d orbitals Fe's Mössbauer splittings were mostly 1.6 to 3 times too large."}, "notes": ["The gradients are for atoms at rest. Vzz is the tensor's principal value of largest size. A coupling is the size of eQVzz/h, for the isotope's tabulated quadrupole moment Q (Stone, IAEA, INDC(NDS)-0833, 2021). A site's number counts its element's sites in the structure's order.", "Spin–orbit coupling is left out, which can move the gradients at and beside Te. In our tests it moved some heavy elements' by next to nothing, and Bi's in Bi₂Se₃ by over half.", "The gradient at Ni is less sure than the known error says. In our repeats of gradients over 0.3 × 10²¹ V/m² that passed our other checks, our DFT code's and VASP's sizes differed by over a quarter at 17 of 48 sites of Ni and 12 of 44 of Ir, against 4% of all others.", "The gradients are those of the magnetic state, whose order, uneven filling of the orbitals or slight distortion can give a site a gradient or an asymmetry that the structure's symmetry forbids. Where it makes a site's atoms differ, the largest is given. An NQR line leaves out the hyperfine field of that order, which would split it.", "The remaining notes are on the crystal's structure and ground state.", "In our tests on oxides of divalent Mn or Ni, the gap in r²SCAN with a U was mostly too narrow, by up to 1.8 eV.", "r²SCAN+U can choose the wrong magnetic order, or give one to a crystal that really has none."], "caution": "Some of these results are doubtful; see the notes after them.", "structure": {"cell": {"a": 12.466, "b": 5.219, "c": 11.499, "beta": 98.56}, "sites": [["Ni", "8f", 0.2351, 0.1796, 0.3559], ["Te", "4e", 0, 0.8221, 0.25], ["Te", "8f", 0.1353, 0.1835, 0.0572], ["O", "8f", 0.0815, 0.0515, 0.3539], ["O", "8f", 0.113, 0.1468, 0.6322], ["O", "8f", 0.2014, 0.3447, 0.1966], ["O", "8f", 0.2343, 0.4911, 0.974]], "relaxed_in": "r²SCAN+U (U = 2.4 eV on Ni)", "starting_structure": "a calculated one from the Materials Project"}, "values": {"sites": {"Ni": {"Vzz_1e21_V_per_m2": 2.26, "asymmetry": 0.82, "isotope": "61Ni", "quadrupole_coupling_size_MHz": 8.86, "highest_NQR_line_MHz": 4.9}, "Te1": {"Vzz_1e21_V_per_m2": -52.8, "asymmetry": 0.68}, "Te2": {"Vzz_1e21_V_per_m2": -49.7, "asymmetry": 0.32}, "O1": {"Vzz_1e21_V_per_m2": 11.8, "asymmetry": 0.03, "Vzz_axis": "towards a neighbouring Te", "isotope": "17O", "quadrupole_coupling_size_MHz": 7.32, "highest_NQR_line_MHz": 2.19}, "O2": {"Vzz_1e21_V_per_m2": -8.93, "asymmetry": 0.96, "Vzz_axis": "at 86° to its shortest bond (to Te)", "isotope": "17O", "quadrupole_coupling_size_MHz": 5.53, "highest_NQR_line_MHz": 1.47}, "O3": {"Vzz_1e21_V_per_m2": 10.0, "asymmetry": 0.73, "Vzz_axis": "towards a neighbouring Te", "isotope": "17O", "quadrupole_coupling_size_MHz": 6.2, "highest_NQR_line_MHz": 1.72}, "O4": {"Vzz_1e21_V_per_m2": 9.09, "asymmetry": 0.37, "Vzz_axis": "towards a neighbouring Te", "isotope": "17O", "quadrupole_coupling_size_MHz": 5.63, "highest_NQR_line_MHz": 1.65}}}, "ground_state": {"method": "r²SCAN+U", "program": "our DFT code", "energy_above_hull_meV_per_atom": 0, "magnetic_order": "antiferromagnetic"}, "notes_on_the_results": {"notes": ["By Löwdin's projections, O1's p orbital along the axis of Vzz holds 1.48 electrons, and the two across it 1.80 each on average; O3's p orbital along the axis of Vzz holds 1.51 electrons, and the two across it 1.81 each on average; O4's p orbital along the axis of Vzz holds 1.51 electrons, and the two across it 1.78 each on average. These counts move charge from anions to cations, so they compare only between sites with like neighbours, and to about 0.03 electron. In our tests such counts followed large changes of a gradient, but not always those of about 10%.", "Where the asymmetry is near 1, Vzz's sign and axis say little."]}, "run_times": {"this_property": ["Our DFT code, r²SCAN+U single point with electric field gradients (52 atoms, 60 k-points, spin-polarised): 93 s on 16 vCPUs (AMD EPYC).", "Our DFT code, r²SCAN+U single point (52 atoms, 60 k-points, spin-polarised): 1.7 min on 16 vCPUs (AMD EPYC).", "Together these used 53 vCPU-minutes."]}}